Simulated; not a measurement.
{"formula": "CaMgAu4", "space_group": "P6/mmm", "property": "orbital make-up of the electronic states", "method": {"name": "r²SCAN, with Löwdin's projections of the states", "program": "our DFT code", "known_error": "In our tests on 61 crystals, our DFT code and VASP agreed within 0.05 eV on a centre and 1 point on a share nine times in ten, but another choice of orbitals often changes a share by 10 to 60% of itself, and typically moves a centre by 0.1 eV, or by 0.3 for an early metal's d and 0.7 for a metal's p."}, "notes": ["Our DFT code projects the states on free atoms' orbitals, made orthogonal by Löwdin's method, and our own script averages over energy, so counts and shares are approximate.", "A shell's centre is the mean energy of the middle 80% of its filled states, over all its element's atoms, and its marks are the means around their 10% and 90% points. Its count includes its share of the bonds, so a formally empty shell has one too.", "Energies are from the Fermi level, and states are counted down to −12 eV. A shell may have gaps between its marks, so its centre is a mean and needn't be a level. Weight in a distant band can pull a mark far out, and the centre too.", "Densities of states are of both spins, and are converged to about 5%, except beside narrow peaks and in dips. Those at the Fermi level are averaged over about 0.1 eV, so beside a steep edge they take in its tail.", "The empty d shell of Ca is projected on for the shares, and not for the counts.", "The d shell of Ca is wide enough to take in part of the neighbours' states, so its weight at the Fermi level can be too high.", "These states are calculated without spin–orbit coupling, which would split Au 5d."], "caution": "Some of these results are doubtful; see the notes after them.", "values": {"filled_shells": {"Au 5d": {"electrons_per_atom": 9.8, "centre_eV": -4.44, "lower_mark_eV": -5.9, "upper_mark_eV": -2.7}}, "states_at_the_fermi_level_per_eV_per_atom": 0.32, "mean_states_per_eV_per_atom_in_ranges_from_the_fermi_level": {"−1.5 to 0 eV": 0.3, "−0.3 to 0 eV": 0.31, "0 to 0.3 eV": 0.36, "0 to 1.5 eV": 0.34}, "shares_at_the_fermi_level_percent": {"Ca 3d": 18, "Au 5d": 12, "the rest": 70}, "states_at_the_fermi_level_per_eV_per_atom_of_its_element": {"Ca 3d": 0.34, "Au 5d": 0.058}}, "structure": {"cell": {"a": 4.646, "c": 6.659}, "sites": [["Ca", "1a", 0, 0, 0], ["Mg", "1b", 0, 0, 0.5], ["Au", "4h", "1/3", "2/3", 0.2762]], "relaxed_in": "r²SCAN", "starting_structure": "a calculated one from the Alexandria database"}, "ground_state": {"method": "r²SCAN", "program": "our DFT code", "energy_above_hull_meV_per_atom": 82, "magnetic_order": "none"}, "notes_on_the_results": {"notes": ["Within 1.5 eV of the Fermi level the density of states, per eV and atom and averaged over about 0.1 eV, is highest (0.37) at +0.10 eV. Within 1.5 eV of the Fermi level it is lowest (0.27) at −0.60 eV.", "The rest of the states lies in shells that aren't named, such as most elements' outer s, or in no orbital, as between the atoms. At the Fermi level it is so large that the named shells are a poor description. Most metals' empty p shells aren't projected on, so their neighbours' counts and shares take in part of that weight."]}, "run_times": {"this_property": ["Our DFT code, r²SCAN single point with density of states, 2 runs (6 atoms, 486 k-points, 2,560-point k-mesh for the density of states): 22 to 26 s each on 4 vCPUs (Intel Xeon).", "Of these, the runs added for the analysis of the shells (methods run: r²SCAN) used 88 vCPU-seconds.", "Of these, the runs added for the analysis of the Fermi level (methods run: r²SCAN) used 1.7 vCPU-minutes.", "A calculation may also rest on runs that weren't added for it."]}}